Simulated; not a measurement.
{"formula": "HgGa2TeSe3", "space_group": "P1", "property": "electric field gradients and quadrupole couplings", "method": {"name": "r²SCAN+rVV10", "program": "dft", "known_error": "These runs use's own PAW data, which differ from the ground state's."}, "notes": ["The gradients are for atoms at rest. Vzz is the tensor's principal value of largest size. A coupling is the size of eQVzz/h, for the isotope's tabulated quadrupole moment Q (Stone, IAEA, INDC(NDS)-0833, 2021). A site's number counts its element's sites in the structure's order.", "Spin–orbit coupling is left out, which can move the gradients at and beside Hg and Te. In our tests it moved some heavy elements' by next to nothing, and Bi's in Bi₂Se₃ by over half.", "We haven't compared a gradient at Hg with measurement, so the known error doesn't cover it.", "The remaining notes are on the crystal's structure and ground state.", "The gap in r²SCAN+rVV10 is typically 20 to 30% too narrow, by our tests.", "With spin–orbit coupling a gap in r²SCAN+rVV10 is usually too narrow, so it needn't be nearer the real one than the gap without."], "structure": {"cell": {"a": 5.831, "b": 5.909, "c": 6.815, "alpha": 114.13, "beta": 114.33, "gamma": 91.31}, "sites": [["Hg", "1a", 0, 0, 0], ["Ga", "1a", 0.5065, 0.4862, 0.9932], ["Ga", "1a", 0.7635, 0.2626, 0.5071], ["Te", "1a", 0.3946, 0.8547, 0.2905], ["Se", "1a", 0.1358, 0.1278, 0.722], ["Se", "1a", 0.5944, 0.5953, 0.7219], ["Se", "1a", 0.8806, 0.4085, 0.2689]], "relaxed_in": "r²SCAN+rVV10", "starting_structure": "a calculated one from the Open Quantum Materials Database"}, "values": {"sites": {"Hg": {"Vzz_1e21_V_per_m2": -6.57, "asymmetry": 0.53, "Vzz_axis": "at 53° to its shortest bond (to Se)", "isotope": "201Hg", "quadrupole_coupling_size_MHz": 61.5, "highest_NQR_line_MHz": 32.2}, "Ga1": {"Vzz_1e21_V_per_m2": -1.29, "asymmetry": 0.66, "isotope": "69Ga", "quadrupole_coupling_size_MHz": 5.34, "highest_NQR_line_MHz": 2.85}, "Ga2": {"Vzz_1e21_V_per_m2": 1.62, "asymmetry": 0.08, "isotope": "69Ga", "quadrupole_coupling_size_MHz": 6.69, "highest_NQR_line_MHz": 3.35}, "Te": {"Vzz_1e21_V_per_m2": -23.5, "asymmetry": 0.4}, "Se1": {"Vzz_1e21_V_per_m2": -17.8, "asymmetry": 0.48}, "Se2": {"Vzz_1e21_V_per_m2": -17.7, "asymmetry": 0.51}, "Se3": {"Vzz_1e21_V_per_m2": -17.2, "asymmetry": 0.54}}}, "ground_state": {"method": "r²SCAN+rVV10", "program": "dft", "energy_above_hull_meV_per_atom": 16, "magnetic_order": "none"}, "run_times": {"this_property": ["r²SCAN+rVV10 single point with electric field gradients (7 atoms, 252 k-points): 75 s on 4 vCPUs (Intel Xeon)."]}}